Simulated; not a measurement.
{"formula": "Cs3CrF7", "space_group": "Pbam", "property": "refractive index and optical absorption", "method": {"name": "r²SCAN+U by independent particles, moved to HSE06's gap, without excitons, local fields, phonons or spin–orbit coupling", "program": "dft", "known_error": "We have no test on magnets, and in our tests on 54 other crystals with direct gaps over 1.2 eV, it missed the refractive index measured below the gap by 3% on average."}, "notes": ["The onsets share the error of HSE06's gap. In our tests on 44 magnetic insulators of 3d metals, HSE06 missed the measured gap, mostly an edge of absorption, by 0.7 eV on average, and was usually too wide.", "The remaining notes are on the crystal's structure and ground state.", "In our tests on five chlorides and bromides, the gap in r²SCAN with a U was up to 1.5 eV too narrow. We have tested no fluoride, whose gap may be several eV too narrow.", "r²SCAN+U can choose the wrong magnetic order, or give one to a crystal that really has none.", "With a U, an order of the d orbitals can distort a crystal far more than it really does."], "caution": "Some of these results are doubtful; see the notes after them.", "structure": {"cell": {"a": 8.31, "b": 8.39, "c": 6.26}, "sites": [["Cs", "2a", 0, 0, 0], ["Cs", "4h", 0.1902, 0.3091, 0.5], ["Cr", "2c", 0, 0.5, 0], ["F", "2b", 0, 0, 0.5], ["F", "4g", 0.1528, 0.3431, 0], ["F", "8i", 0.1112, 0.6066, 0.208]], "relaxed_in": "r²SCAN+U (U = 1 eV on Cr)", "starting_structure": "a measured one from the Crystallography Open Database"}, "values": {"refractive_index_at_long_wavelengths": 1.56, "electronic_permittivity": 2.45, "refractive_index_at_589_nm": 1.58, "refractive_index_at_589_nm_by_polarisation": {"along a": 1.58, "along b": 1.58, "along c": 1.59}, "birefringence_at_long_wavelengths": 0.006, "birefringence_at_589_nm": 0.006, "abbe_number": null, "onset_of_direct_absorption_at_1_per_μm_eV": 4.8, "onset_above_band_gap_eV": 2.2, "onset_of_direct_absorption_at_10_per_μm_eV": 4.9, "direct_absorption_at_589_nm_per_μm": 0, "efficiency_of_an_ideal_solar_cell_0.5_μm_thick_by_direct_absorption_percent": 2.0}, "ground_state": {"method": "r²SCAN+U", "program": "dft", "energy_above_hull_meV_per_atom": 0, "magnetic_order": "ferromagnetic", "kind_of_order_is_decided_in_this_method": false}, "notes_on_the_results": {"notes": ["Every transition is moved up by 1.62 eV, which makes the least direct gap 2.60 eV, as in HSE06. That is also its band gap.", "The transition across r²SCAN+U's least direct gap, at Γ, is forbidden or nearly so: its Kane energy 2|p|²/m is under 0.01 eV. No transition at that point up to 3.0 eV higher has a mean Kane energy of 1 eV.", "Direct absorption that is under 1 per μm, but can still matter in a thick piece, begins at the least direct gap of 2.60 eV.", "The polarisations' onsets lie close together: their spread, from where one reaches 1 per μm to where all do, is 0.05 eV.", "Up to 10 eV, the mean ε₂, smoothed, has peaks of 1.3 at 5.2 eV, 0.93 at 6.7 eV, 3.0 at 8.0 eV and 3.1 at 9.2 eV.", "The mean index rises by 0.0185 from 656 to 486 nm, for an Abbe number of 31.5, which doesn't count, since the crystal absorbs at or near those wavelengths.", "Sunlight (AM1.5G) offers 5.0 mA/cm² above the band gap of 2.60 eV, of which a film 500 nm thick on a mirror, with no reflection at its front, absorbs 1.0. With only the radiative loss of a perfect absorber with that gap, a film's efficiency would be 2.0%. That is as uncertain as the absorption near the edge.", "The shift exceeds the gap that it corrects, so the strength of the absorption near the edge is uncertain. Where that absorption is strong, the index is uncertain too, even at long wavelengths. In a magnet one shift for all transitions is crude, and those within an ion's own shell, which colour many such crystals, are missing.", "The remaining notes are on the crystal's structure and ground state.", "The crystal's structure is within 0.1 Å of space group P4/mbm.", "The crystal's relaxation began in space group P4/mbm with 22 atoms in the primitive cell, and didn't keep that symmetry.", "The magnetic order is undecided, since the lowest states are too close to rank with confidence."]}, "run_times": {"this_property": ["HSE06 single point (22 atoms, 16 k-points, spin-polarised): 64 s on 16 vCPUs (AMD EPYC).", "r²SCAN+U single point with independent-particle optics, 2 runs (22 atoms, 108 k-points, spin-polarised): 51 s (1 k-point for the optics, 41 empty bands) and 20 min (94 empty bands) on 16 vCPUs (AMD EPYC).", "Together these used 5.8 vCPU-hours."]}}